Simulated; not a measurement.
{"formula": "Sr5Bi3N", "space_group": "I4/mcm", "property": "relaxed structure and formation energy", "method": {"name": "r²SCAN+rVV10", "program": "our DFT code", "known_error": "On compounds with a large volume per atom in our tests, it missed measured formation enthalpies by 0.06 eV per atom and volumes by 1.7% on average. Its competing phases and elements may have used any of our builds. Put on one zero, their energies agreed within 0.13 meV per atom in nine of ten, but about one magnetic run in fifty ended in another state."}, "notes": ["A learned potential took the relaxation's first steps, and DFT finished it. No distortion of lower symmetry was looked for, except any that an order of spins or orbitals brings, so the crystal may be unstable against one.", "The values with spin–orbit coupling rest on a further run, with no atom moved. All the others leave it out. In our tests on six compounds, our DFT code and VASP differed by 0.01 eV per atom on average in the coupling's effect on the formation energy.", "The hull is built from a list of measured and predicted phases of these elements, in the same method. Most of those were relaxed by a learned potential and then loosely by DFT, which in a few left the potential's cell as it was.", "Without spin–orbit coupling, which lowers free atoms of Tl, Pb, Bi and Po, the cohesive energy is too high.", "A label such as Sr1 counts that element's sites, in the structure's order.", "The formation energy is relative to fcc Sr (ferromagnetic in r²SCAN+rVV10, unlike the real metal; the moments lower that metal by about 8 meV per Sr atom), rhombohedral Bi and N₂ molecules.", "Our list of phases has no other structure of this formula, so none was compared."], "caution": "Some of these results are doubtful; see the notes after them.", "values": {"formation_energy_eV_per_atom": -1.039, "energy_above_hull_meV_per_atom": 42, "cohesive_energy_eV_per_atom": 3.5, "band_gap_eV": 0.76, "gap_is_direct": false, "least_direct_gap_eV": 0.85, "density_g_per_cm3": 5.95, "volume_Å3_per_atom": 33.44, "magnetic_order": "none", "formation_energy_with_spin_orbit_eV_per_atom": -1.026, "band_gap_with_spin_orbit_eV": 0.66, "least_direct_gap_with_spin_orbit_eV": 0.72, "dimensions_of_bonding": 3, "is_polar": false, "nearest_neighbours_Å": {"Sr–N": 2.35, "Bi–Bi": 3.09, "Sr–Bi": 3.38}, "neighbours": {"Sr1": "6 Bi (4 at 3.38 and 2 at 4.08 Å) and 8 Sr at 4.19 Å", "Sr2": "1 N at 2.35 Å, 5 Bi (4 at 3.57 and 1 at 3.76 Å) and 6 Sr at 3.69 to 4.19 Å", "Bi1": "10 Sr (8 at 3.57 and 2 at 4.08 Å)", "Bi2": "1 Bi at 3.09 Å and 8 Sr (2 at 3.38, 4 at 3.57 and 2 at 3.76 Å)", "N": "4 Sr at 2.35 Å [NSr₄ tetrahedron, angles 104 to 113°]"}, "lowest_mixture_of_other_formulas": [{"formula": "Sr4Bi3", "space_group": "Pbam", "share_of_atoms": 0.667, "formation_energy_eV_per_atom": -1.121, "structure_is_by_analogy": true}, {"formula": "Sr3BiN", "space_group": "Pm-3m", "share_of_atoms": 0.238, "formation_energy_eV_per_atom": -1.11, "structure_is_from": "the Materials Project"}, {"formula": "SrN2", "space_group": "I4/mmm", "share_of_atoms": 0.095, "formation_energy_eV_per_atom": -0.73, "structure_is_from": "the Materials Project"}], "energy_above_that_mixture_meV_per_atom": 42}, "structure": {"cell": {"a": 8.585, "c": 16.332}, "sites": [["Sr", "4c", 0, 0, 0], ["Sr", "16l", 0.1518, 0.6518, 0.1611], ["Bi", "4a", 0, 0, 0.25], ["Bi", "8h", 0.3727, 0.8727, 0], ["N", "4b", 0, 0.5, 0.25]], "relaxed_in": "r²SCAN+rVV10", "before_relaxation": {"source": "a calculated one from the Alexandria database", "space_group": "I4/mcm", "cell": {"a": 8.699, "c": 16.57}, "sites": [["Sr", "4c", 0, 0, 0], ["Sr", "16l", 0.1506, 0.6506, 0.1614], ["Bi", "4a", 0, 0, 0.25], ["Bi", "8h", 0.3721, 0.8721, 0], ["N", "4b", 0, 0.5, 0.25]]}}, "notes_on_the_results": {"notes": ["The Sr₄Bi₃ in the mixture lies 22 meV per atom below a measured form, which is in space group I-43d (COD 4344124).", "The relaxed crystal is itself among the listed phases, one from Alexandria.", "No moments survive from a start with parallel spins.", "The band gap is indirect, from Γ to a point near k = (0.42, 0, 0). The least direct gap lies at a point near k = (0.4, 0, 0). Here k is in the reciprocal axes of the conventional cell.", "Spin–orbit coupling changes the gap by at most a third, and on average narrows the direct gaps by under a third of the least one, so the bands are taken not to be inverted by it.", "Spin–orbit coupling narrows the gap in r²SCAN+rVV10 little, if at all. In our tests on such compounds of Pb, Bi or Po, that gap was typically 20 to 30% narrower than HSE06's, which may itself be too wide."]}, "run_times": {"relaxation_and_ground_state": ["The learned potential PET-MAD, first guess at the structure, which DFT may not use (18 atoms): 10 s on 4 vCPUs (Intel Xeon).", "Our DFT code, r²SCAN+rVV10 single point, 3 runs (18 atoms): from 12 s (3×3×3 k-mesh) to 25 s (75 k-points) on 4 vCPUs, summing to 51 s.", "Our DFT code, r²SCAN+rVV10 relaxation (18 atoms, 32 k-points, 5 steps): 15 s on 4 vCPUs (AMD EPYC 9R45).", "Our DFT code, r²SCAN+rVV10 single point with band energies, 2 runs (18 atoms, 36 k-points): 12 s (bands at 10 k-points) and 38 s (bands at 39 k-points) on 4 vCPUs.", "Our DFT code, r²SCAN+rVV10 single point with band energies (18 atoms, 36 k-points, bands at 11 k-points): 9 s on 16 vCPUs (AMD EPYC).", "Our DFT code, r²SCAN+rVV10+SOC single point with band energies, 2 runs (18 atoms, 3×3×3 k-mesh): 3 s (bands at 10 k-points) and 4 s (with a search for the band edges over many further k-points) on one H100 GPU.", "Together these used 11 vCPU-minutes and 7 s of an H100."]}}